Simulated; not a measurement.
{"formula": "NaTaSiO5", "space_group": "C2/c", "property": "relaxed structure and formation energy", "method": {"name": "r²SCAN", "program": "dft", "known_error": "On oxides and halides in our tests, it missed measured formation enthalpies by 0.07 eV per atom and volumes by 1% on average. Its competing phases and elements may have used any of our builds. Put on one zero, their energies agreed within 0.13 meV per atom in nine of ten, but about one magnetic run in fifty ended in another state."}, "notes": ["A learned potential took the relaxation's first steps, and DFT finished it. No distortion of lower symmetry was looked for, except any that an order of spins or orbitals brings, so the crystal may be unstable against one.", "The values with spin–orbit coupling rest on a further run, with no atom moved. All the others leave it out.", "The hull is built from a list of measured and predicted phases of these elements, in the same method. Most of those were relaxed by a learned potential and then loosely by DFT, which in a few left the potential's cell as it was.", "In our tests the cohesive energies of 22 transition metals missed by 0.4 eV per atom on average, and a compound carries its elements' errors in proportion.", "A label such as O1 counts that element's sites, in the structure's order.", "The formation energy is relative to bcc Na, bcc Ta, diamond Si and O₂ molecules.", "Our list of phases has no other structure of this formula, so none was compared.", "In a wide-gap oxide of Ti, V, Nb, Ta, Mo or W, the gap in r²SCAN is typically 0 to 15% below the measured edge of absorption, by our tests."], "structure": {"cell": {"a": 6.796, "b": 8.653, "c": 7.348, "beta": 115.52}, "sites": [["Na", "4e", 0, 0.3303, 0.25], ["Ta", "4a", 0, 0, 0], ["Si", "4e", 0, 0.6795, 0.25], ["O", "4e", 0, 0.0715, 0.25], ["O", "8f", 0.0891, 0.2114, 0.6197], ["O", "8f", 0.1908, 0.4356, 0.8994]], "relaxed_in": "r²SCAN", "before_relaxation": {"source": "a calculated one from the Open Quantum Materials Database", "space_group": "C2/c", "cell": {"a": 6.712, "b": 8.712, "c": 7.337, "beta": 114.96}, "sites": [["Na", "4e", 0, 0.3319, 0.25], ["Ta", "4a", 0, 0, 0], ["Si", "4e", 0, 0.6814, 0.25], ["O", "4e", 0, 0.0738, 0.25], ["O", "8f", 0.0967, 0.2095, 0.6229], ["O", "8f", 0.1883, 0.4336, 0.9051]]}}, "values": {"formation_energy_eV_per_atom": -2.962, "energy_above_hull_meV_per_atom": 0, "cohesive_energy_eV_per_atom": 6.45, "band_gap_eV": 4.39, "gap_is_direct": false, "least_direct_gap_eV": 4.42, "density_g_per_cm3": 5.31, "volume_Å3_per_atom": 12.19, "magnetic_order": "none", "formation_energy_with_spin_orbit_eV_per_atom": -2.961, "band_gap_with_spin_orbit_eV": 4.33, "least_direct_gap_with_spin_orbit_eV": 4.36, "dimensions_of_bonding": 3, "is_polar": false, "nearest_neighbours_Å": {"Si–O": 1.63, "Ta–O": 1.94, "Na–O": 2.24}, "neighbours": {"Na": "7 O at 2.24 to 2.72 Å", "Ta": "6 O (2 at 1.94, 2 at 1.98 and 2 at 2.01 Å) [TaO₆ octahedron]", "Si": "4 O (2 at 1.63 and 2 at 1.64 Å) [SiO₄ tetrahedron, angles 105 to 111°]", "O1": "2 Ta at 1.94 Å (143° apart) and 1 Na at 2.24 Å", "O2": "1 Si at 1.64 Å, 1 Ta at 2.01 Å (Si–O–Ta 132°) and 2 Na at 2.56 and 2.72 Å", "O3": "1 Si at 1.63 Å, 1 Ta at 1.98 Å (Si–O–Ta 146°) and 1 Na at 2.40 Å"}, "shortest_distances_of_other_pairs_Å": {"Na–Si": 3.02, "Ta–Si": 3.33, "Na–Ta": 3.4, "Ta–Ta": 3.67, "Si–Si": 3.97}, "lowest_mixture_of_other_formulas": [{"formula": "NaTaO3", "space_group": "Pnma", "share_of_atoms": 0.625, "formation_energy_eV_per_atom": -2.898, "structure_is_from": "the Materials Project"}, {"formula": "SiO2", "space_group": "P3_221", "share_of_atoms": 0.375, "formation_energy_eV_per_atom": -3.021, "structure_is_from": "the Materials Project"}], "energy_above_that_mixture_meV_per_atom": -18}, "notes_on_the_results": {"notes": ["Through its 7 O, Na shares edges with 2 Na, 4 Ta and 1 Si, and corners with 4 Si. Through its 6 O, Ta shares edges with 4 Na, and corners with 2 Ta (Ta–O–Ta 143°) and 4 Si. Through its 4 O, Si shares an edge with 1 Na, and corners with 4 Na and 4 Ta.", "The relaxed crystal is itself among the listed phases, one from OQMD.", "No moments survive from a start with parallel spins.", "The band gap is indirect, from a point near k = (0.36, 0.25, −0.14) to Γ. The least direct gap lies at Γ. Here k is in the reciprocal axes of the conventional cell."]}, "run_times": {"relaxation_and_ground_state": ["The learned potential PET-MAD, first guess at the structure, which DFT may not use (16 atoms): 17 s on 4 vCPUs (AMD EPYC).", "r²SCAN single point, 2 runs (16 atoms): 6 s (36 k-points) and 10 s (48 k-points, spin-polarised) on 4 vCPUs.", "r²SCAN single point (16 atoms, 245 k-points): 6 s on 16 vCPUs (AMD EPYC).", "r²SCAN relaxation (16 atoms, 48 k-points, 5 steps): 6 s on 16 vCPUs (AMD EPYC).", "r²SCAN single point with band energies (16 atoms, 48 k-points, bands at 108 k-points): 8 s on 16 vCPUs (AMD EPYC).", "r²SCAN single point with band energies, 3 runs (16 atoms, 48 k-points): from 9 s (bands at 17 k-points) to 13 s (bands at 47 k-points) on 4 vCPUs, summing to 33 s.", "r²SCAN+SOC single point with band energies (16 atoms, 36 k-points, bands at 11 k-points): 8 s on 16 vCPUs (AMD EPYC).", "Together these used 12 vCPU-minutes."]}}